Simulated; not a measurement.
{"reaction": "Se(iBu)Cl → SeCl + iBu", "what": "Loss of iBu from chloro(isobutyl)selenium as a radical, in the gas", "ligands": {"iBu": "isobutyl"}, "about": "Each species is calculated as one uncharged molecule in vacuum, in its lowest form found, whatever its form in a real solid, liquid or vapour. Molecules are chosen to fill series, and some have never been made.", "series": ["Loss of iBu from M(iBu)Cl as a radical, in the gas", "Loss of X from SeClX as a radical, in the gas", "Loss of iBu from Se(iBu)Z as a radical, in the gas"], "method": {"program": "The DFT code, in Gaussian basis sets, with all electrons and scalar relativity (X2C).", "structures": "Shapes, conformers and spins were searched with the learned potential OrbMol-v2. The lowest few of each spin were then relaxed in PBE0-D3(BJ), which also gave the harmonic vibrations. That used x2c-TZVPPall on C and H, and the energies' basis on other atoms.", "energies": "Single points on those structures, each with a search for lower electronic states, in x2c-TZVPPall (quadruple zeta from K on) with added diffuse functions, and with no counterpoise correction. Open shells are unrestricted, and so is a singlet where that lowers it. Each species has the spin that is lowest in ωB97M-V, which is the main method. ωB97M(2) is a double hybrid.", "CCSD(T)": "On restricted Hartree–Fock orbitals, in x2c-TZVPPall, plus MP2's change on going to x2c-QZVPPall with added diffuse functions. Hf to Hg instead have cc-pwCVTZ-PP and cc-pwCVQZ-PP, with core potentials. The valence is correlated, with any shells just under it, and the rest is frozen. It isn't extrapolated to a complete basis.", "thermal_terms": "An ideal gas at 1 bar, of rigid rotors with PBE0-D3(BJ)'s unscaled harmonic vibrations. The entropy of modes under about 100 cm⁻¹ is damped by Grimme's formula. Only one conformer counts, so entropies and free energies of floppy molecules are rough. All the methods share these terms, and the spin–orbit shift.", "charges_and_bond_orders": "Intrinsic charges and spin populations come from the DFT code's own form of intrinsic atomic orbitals, and bond orders are Wiberg–Mayer indices in similar orbitals.", "spin_orbit_coupling": "Only degenerate radicals' first-order lowering is counted, from their PBE0 orbitals, or for a free atom from the DFT code's built-in PBE atom."}, "check_against_measurements": "On 36 measured main-group bond enthalpies (nearly all to H, halogens or alkyls, and none of them to Ga or In), ωB97M-V is off by a mean of 10 kJ/mol (3.1%), and passes the marks that were set beforehand. Its changes between like molecules are 18% off, and 40 of the 40 clear ones have the right sign. The other methods' mean errors are PBE0-D3(BJ) 4.7% on 39, r²SCAN-D4 5.4% on 39, ωB97M(2) 3.3%, CCSD(T) 3.3% on 38. Cases that the two ωB97M functionals were probably fitted to don't count for those.", "check_of_the_search": "Of 139 random reactions that were searched again, with 2.5 times the effort and other random starts, 0 of 263 species and 2 of 32 saddles came out over 4 kJ/mol lower. The largest fall in a barrier was 41 kJ/mol (13%). The reaction enthalpies moved by a mean of 0.1 kJ/mol (0.04%). That leaves out 1 whose repeat hadn't ended.", "products_less_reactants": {"enthalpy_at_298_K_kJ_per_mol": {"ωB97M-V": 258.2, "PBE0-D3(BJ)": 255.9, "r²SCAN-D4": 240.1, "ωB97M(2)": 268.5, "CCSD(T)": 264.1}, "agreement": "The 5 values agree on its sign. They span 28 kJ/mol, or 11% of ωB97M-V's.", "its_parts_kJ_per_mol": {"ωB97M-V electronic energy": 281.3, "spin–orbit shift": -10.5, "PBE0-D3(BJ) zero-point energy": -15.5, "heating to 298 K": 2.9}, "PBE0-D3(BJ)_entropy_at_298_K_J_per_mol_K": 171, "ωB97M-V_Gibbs_energy_at_1_bar_kJ_per_mol": {"298 K": 207, "500 K": 171, "700 K": 135}, "D3(BJ)_dispersion's_part_of_PBE0's_value_kJ_per_mol": 12.6}, "the_broken_bond_in_PBE0-D3(BJ)": {"ligand": "iBu", "distances_Å": {"Se–C": 1.943}, "bond_order": 0.99, "relaxed_force_constant_N_per_m": 239, "ligand's_intrinsic_charge_e": -0.02, "ligand's_Bader_charge_e": -0.01, "electronic_energy_to_part_the_unrelaxed_fragments_kJ_per_mol": 308, "their_relaxation_afterwards_kJ_per_mol": {"the rest": -2, "the ligand": -27}}, "ceilings_on_the_rate": {"method": "A rough ceiling, as no path was searched: the equilibrium constant, times the rate at which the two products would rejoin if every collision of hard spheres 5 Å across did so, and at most kT/h. A barrier to rejoining, a change of spin or the need to line up makes the real rate lower, perhaps by powers of ten. It's the forward rate alone, in the high-pressure limit, so a small molecule at a reactor's pressure can be far slower, and a surface far faster. The rates aren't checked against measurements, and an error of 10 kJ/mol changes one 8-fold at 300 °C. The methods share their entropies, whose error can be tenfold too, and isn't in the spread.", "200 °C": {"log10_of_the_rate_per_s": {"ωB97M-V": -9.6, "PBE0-D3(BJ)": -9.4, "r²SCAN-D4": -7.6, "ωB97M(2)": -10.8, "CCSD(T)": -10.3}, "spread_across_methods_in_powers_of_ten": 3.1, "in_ωB97M-V": {"set_by": "the products' parting", "ΔH_kJ_per_mol": 258, "log10_of_the_prefactor_of_exp(−ΔH/RT)_per_s": 18.9}}, "300 °C": {"log10_of_the_rate_per_s": {"ωB97M-V": -4.6, "PBE0-D3(BJ)": -4.4, "r²SCAN-D4": -3.0, "ωB97M(2)": -5.6, "CCSD(T)": -5.2}, "spread_across_methods_in_powers_of_ten": 2.6, "in_ωB97M-V": {"set_by": "the products' parting", "ΔH_kJ_per_mol": 258, "log10_of_the_prefactor_of_exp(−ΔH/RT)_per_s": 18.9}}, "400 °C": {"log10_of_the_rate_per_s": {"ωB97M-V": -1.1, "PBE0-D3(BJ)": -0.9, "r²SCAN-D4": 0.3, "ωB97M(2)": -1.9, "CCSD(T)": -1.6}, "spread_across_methods_in_powers_of_ten": 2.2, "in_ωB97M-V": {"set_by": "the products' parting", "ΔH_kJ_per_mol": 258, "log10_of_the_prefactor_of_exp(−ΔH/RT)_per_s": 18.9}}}, "species": [{"species": "Se(iBu)Cl", "name": "chloro(isobutyl)selenium", "formula": "C4H9ClSe", "spin": "singlet", "starts_relaxed": {"by the learned potential": 32, "by DFT, until clearly higher": 3}, "in_PBE0-D3(BJ)": {"bonds_to_the_centre": [{"ligand": "iBu", "count": 1, "distances_Å": {"Se–C": 1.943}, "bond_order": 0.99, "relaxed_force_constant_N_per_m": 239, "ligand's_intrinsic_charge_e": -0.02}, {"ligand": "Cl", "count": 1, "distances_Å": {"Se–Cl": 2.166}, "bond_order": 0.93, "relaxed_force_constant_N_per_m": 254, "ligand's_intrinsic_charge_e": -0.24}], "angles_degrees": {"C–Se–Cl": [98]}, "centre's_charge_e": {"intrinsic": 0.26, "Bader": 0.38}, "dipole_moment_D": 2.36, "highest_filled_level_eV": -6.47, "orbital_gap_eV": 4.58, "zero_point_energy_kJ_per_mol": 324.5, "entropy_at_298_K_J_per_mol_K": 388, "strongest_harmonic_infrared_bands_[cm⁻¹,km/mol]": [[420, 19], [3038, 44], [3114, 41], [3124, 32], [3131, 20]], "atoms_Å": "Se 0.000 0.000 0.000; C -1.473 -2.720 2.958; C -0.534 -1.682 2.354; C 0.919 -2.085 2.535; C -0.893 -1.478 0.891; H -2.518 -2.417 2.865; H -1.357 -3.687 2.460; H -1.257 -2.866 4.018; H -0.702 -0.731 2.869; H 1.115 -3.048 2.053; H 1.594 -1.346 2.101; H 1.165 -2.188 3.593; H -0.594 -2.340 0.284; H -1.963 -1.326 0.750; Cl -0.953 1.614 1.085"}}, {"species": "SeCl", "name": "selenium monochloride", "formula": "ClSe", "spin": "doublet", "⟨S²⟩_in_ωB97M-V": 0.753, "starts_relaxed": {"by the learned potential": 8, "by DFT, until clearly higher": 1}, "in_PBE0-D3(BJ)": {"bonds_to_the_centre": [{"ligand": "Cl", "count": 1, "distances_Å": {"Se–Cl": 2.117}, "bond_order": 1.16, "relaxed_force_constant_N_per_m": 298, "ligand's_intrinsic_charge_e": -0.13}], "centre's_charge_e": {"intrinsic": 0.13, "Bader": 0.3}, "centre's_intrinsic_spin_population": 0.89, "dipole_moment_D": 0.67, "highest_filled_level_eV": -6.81, "orbital_gap_eV": 2.36, "zero_point_energy_kJ_per_mol": 2.7, "entropy_at_298_K_J_per_mol_K": 245, "strongest_harmonic_infrared_bands_[cm⁻¹,km/mol]": [[455, 21]], "atoms_Å": "Se 0.000 0.000 0.000; Cl -0.009 -1.930 0.871"}}, {"species": "iBu", "name": "isobutyl radical", "formula": "C4H9", "smiles": "[CH2]C(C)C", "spin": "doublet", "⟨S²⟩_in_ωB97M-V": 0.753}], "run_times": ["search over shapes, conformers and spins, with the learned potential OrbMol-v2, 3 runs (2 to 15 atoms): 10 to 78 s each on 4 vCPUs (AMD EPYC).", "PBE0-D3(BJ) relaxations and vibrations, in the DFT code (15 atoms): 107 s on 8 vCPUs (AMD EPYC).", "single points in four functionals, with PBE0's charges and bond orders, in the DFT code (15 atoms): 124 s on 8 vCPUs (AMD EPYC).", "PBE0-D3(BJ) relaxations and vibrations, in the DFT code, 2 runs (2 to 13 atoms): 38 to 43 s each on 4 vCPUs (AMD EPYC).", "single points in four functionals, with PBE0's charges and bond orders, in the DFT code, 2 runs (2 to 13 atoms): 35 to 37 s each on 4 vCPUs (AMD EPYC).", "CCSD(T) in a triple-zeta basis, and MP2 in a quadruple-zeta one, in the DFT code (15 atoms): 97 s on 16 vCPUs (AMD EPYC).", "CCSD(T) in a triple-zeta basis, and MP2 in a quadruple-zeta one, in the DFT code (2 atoms): 16 s on 4 vCPUs (AMD EPYC).", "CCSD(T) in a triple-zeta basis, and MP2 in a quadruple-zeta one, in the DFT code (13 atoms): 80 s on 8 vCPUs (AMD EPYC).", "PBE0-D3(BJ) single points of the two unrelaxed fragments, in the DFT code (2 atoms): 9 s on 4 vCPUs (AMD EPYC)."]}